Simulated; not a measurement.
{"material": "amorphous Sc₀.₈Y₀.₂O₁.₅ on InGaAs₂", "family": "amorphous insulators on silicon, germanium and other cubic channels", "design": {"channel": "InGaAs2", "host": "Sc", "guest": "Y", "share": 0.2, "nitrogen": 0}, "what": "one cell of amorphous Sc₀.₈Y₀.₂O₁.₅", "formula": "Sc32Y8O60", "method": "Quenched from the melt with the learned potential PET-MAD, which also gave the vibrations, and relaxed with its cell in r²SCAN (our DFT code). The gap with vibrations is from one snapshot, so its difference from the gap at rest is noisy. A gap is at Γ. It passes over one filled level for every 20 anions, and up to as many empty ones that are spread over fewer than ten atoms. Our DFT code is version 0.2.0, and VASP is version 6.6.1, in our patched build r10. PET-MAD gives forces in two ways, as the gradient of its energy and by a quicker direct prediction, which needn't agree with it. This cell was quenched with the gradient, and the glasses in the method's own check against measurements with the direct forces. The optical permittivity is from r²SCAN in VASP.", "check_against_measurements": {"summary": "This method failed its check, against internal photoemission from one group on 12 channels and photoemission from seven groups on silicon. Between channels, a change in the insulator's conduction edge over the channel's valence edge was 0.68 eV off (root mean square), where 0.5 was allowed and predicting no change gives 0.70. A change of insulator was 0.69 eV off for electrons, against 0.64, and 0.87 for holes, against 0.92. Without silica, both were about twice as far off as predicting no change. Against internal photoemission, the conduction edges of insulators other than silica lay 0.5 eV too low on silicon, on average, and 0.5 eV too high on germanium. Barriers for holes were 0.7 eV too high on average, and Al₂O₃'s and HfO₂'s on silicon 0.9 to 2.3 eV too high. Nine of the alloy channels weren't compared, SiGe among them. The channel's gap, which the barrier for electrons subtracts, is unchecked, as are the density, the permittivity and the bonds.", "properties": {}}, "caveats": ["By our own rule, a cell is partly crystallised if its cations' strongest Bragg peak is over half a perfect crystal's. Glassy ones have 0.15 to 0.4 of it, and some lie between.", "The hybrid's gaps of these glasses can miss those of real films by about 2 eV either way. Silica's is 9.9 eV against a measured 8.9 (Afanas'ev and Stesmans, 2000)."], "quench_ps": 13.8, "partly_crystallised": false, "density_g_cm3": 4.052, "optical_permittivity_zz": 4.139, "gap_ev": {"r2scan": 4.187, "hse06": 5.251, "dielectric_dependent_pbe0": 5.92, "dielectric_dependent_pbe0_with_vibrations": 5.532}, "cations": {"Sc": {"anions_around": 5.719, "median_bond_angstrom": 2.114}, "Y": {"anions_around": 6.625, "median_bond_angstrom": 2.282}}, "largest_force_left_ev_angstrom": 0.025, "structure_from_learned_potential": {"lattice_angstrom": [[10.849, 0.0, 0.0], [0.0, 10.849, 0.0], [0.0, 0.0, 10.849]], "sites_fractional": [["Sc", 0.88, 0.265, 0.3678], ["O", 0.9382, 0.9404, 0.4352], ["O", 0.1723, 0.8209, 0.2312], ["Y", 0.719, 0.414, 0.5811], ["Sc", 0.3608, 0.7725, 0.1816], ["Sc", 0.3088, 0.412, 0.1786], ["Sc", 0.5325, 0.2899, 0.326], ["Sc", 0.1723, 0.1839, 0.3788], ["O", 0.1253, 0.389, 0.8364], ["O", 0.0931, 0.5924, 0.0385], ["O", 0.3636, 0.2211, 0.7709], ["Sc", 0.7294, 0.7193, 0.1261], ["O", 0.7108, 0.3055, 0.2469], ["Y", 0.4358, 0.8424, 0.9075], ["O", 0.7666, 0.2059, 0.5254], ["Sc", 0.97, 0.7254, 0.9594], ["Sc", 0.5151, 0.4586, 0.9061], ["O", 0.6405, 0.5648, 0.9944], ["Sc", 0.1494, 0.8155, 0.727], ["Y", 0.8064, 0.8159, 0.554], ["O", 0.8413, 0.9439, 0.7107], ["O", 0.3852, 0.5198, 0.5039], ["Y", 0.0497, 0.3219, 0.6409], ["O", 0.3535, 0.4277, 0.9955], ["Y", 0.795, 0.2541, 0.8389], ["Sc", 0.2057, 0.5834, 0.4622], ["O", 0.6424, 0.1437, 0.7496], ["O", 0.3816, 0.4951, 0.7589], ["Sc", 0.5068, 0.5868, 0.3562], ["Sc", 0.2415, 0.2678, 0.9357], ["Sc", 0.381, 0.3656, 0.6193], ["O", 0.8043, 0.5538, 0.1889], ["Y", 0.2507, 0.5804, 0.889], ["O", 0.8643, 0.1176, 0.2504], ["Sc", 0.0111, 0.4371, 0.9734], ["Sc", 0.504, 0.1623, 0.8864], ["O", 0.4205, 0.9171, 0.3033], ["Sc", 0.1509, 0.9498, 0.082], ["O", 0.2474, 0.7564, 0.5197], ["O", 0.7705, 0.759, 0.3557], ["Sc", 0.9683, 0.5863, 0.6912], ["O", 0.2161, 0.0051, 0.4705], ["O", 0.4907, 0.4439, 0.2322], ["O", 0.1191, 0.1262, 0.9627], ["O", 0.6115, 0.5009, 0.7438], ["Sc", 0.8895, 0.9241, 0.2467], ["Sc", 0.0868, 0.6621, 0.2097], ["O", 0.9295, 0.7561, 0.1458], ["O", 0.8893, 0.5696, 0.8874], ["O", 0.6582, 0.5285, 0.4291], ["O", 0.0864, 0.6633, 0.8073], ["O", 0.5481, 0.7176, 0.22], ["Sc", 0.3725, 0.8928, 0.4768], ["O", 0.565, 0.9987, 0.9452], ["O", 0.8712, 0.3212, 0.0271], ["Sc", 0.3757, 0.0845, 0.1857], ["Sc", 0.8349, 0.5809, 0.3658], ["O", 0.7824, 0.785, 0.9453], ["O", 0.1113, 0.5073, 0.5941], ["O", 0.7144, 0.9148, 0.1803], ["O", 0.3383, 0.2586, 0.2937], ["O", 0.8764, 0.4014, 0.7141], ["O", 0.5473, 0.1231, 0.2473], ["O", 0.1819, 0.0886, 0.2121], ["O", 0.0319, 0.655, 0.3828], ["O", 0.672, 0.9648, 0.4875], ["Sc", 0.7189, 0.4183, 0.1043], ["O", 0.0852, 0.8686, 0.9153], ["Sc", 0.5994, 0.112, 0.574], ["Sc", 0.2736, 0.0966, 0.6409], ["O", 0.8166, 0.0749, 0.9363], ["Sc", 0.0939, 0.8445, 0.4461], ["O", 0.0129, 0.7739, 0.6039], ["Sc", 0.7183, 0.9405, 0.851], ["O", 0.3244, 0.7544, 0.7661], ["O", 0.5071, 0.7522, 0.4746], ["O", 0.795, 0.6388, 0.6461], ["Sc", 0.0284, 0.1852, 0.134], ["O", 0.3819, 0.1772, 0.0254], ["O", 0.3402, 0.9255, 0.0714], ["Sc", 0.0009, 0.0331, 0.86], ["O", 0.1429, 0.3419, 0.0795], ["O", 0.4337, 0.0139, 0.6047], ["O", 0.0128, 0.185, 0.4934], ["O", 0.9799, 0.9953, 0.1038], ["Y", 0.709, 0.1159, 0.1271], ["O", 0.2639, 0.5796, 0.2688], ["O", 0.617, 0.3025, 0.9595], ["Sc", 0.7215, 0.6351, 0.8304], ["O", 0.9505, 0.1668, 0.7376], ["O", 0.145, 0.0016, 0.7232], ["Sc", 0.8933, 0.0787, 0.5779], ["O", 0.5915, 0.776, 0.7828], ["O", 0.8828, 0.4297, 0.4579], ["O", 0.2399, 0.2622, 0.5556], ["Y", 0.47, 0.6557, 0.6538], ["O", 0.5282, 0.288, 0.524], ["O", 0.0465, 0.2881, 0.2883], ["Sc", 0.608, 0.8684, 0.335], ["O", 0.3725, 0.6894, 0.0152]]}, "structure_after_r2scan": {"lattice_angstrom": [[10.829, -0.081, 0.037], [-0.081, 11.005, -0.159], [0.037, -0.159, 10.698]], "sites_fractional": [["Sc", 0.8782, 0.266, 0.3667], ["O", 0.9384, 0.9379, 0.4346], ["O", 0.1725, 0.8218, 0.235], ["Y", 0.7161, 0.412, 0.5834], ["Sc", 0.3633, 0.7732, 0.1823], ["Sc", 0.3076, 0.412, 0.1788], ["Sc", 0.5302, 0.2951, 0.3264], ["Sc", 0.1697, 0.1839, 0.379], ["O", 0.1252, 0.3881, 0.8345], ["O", 0.0949, 0.5941, 0.0362], ["O", 0.3618, 0.2256, 0.7705], ["Sc", 0.73, 0.7129, 0.1312], ["O", 0.7111, 0.304, 0.2484], ["Y", 0.4367, 0.8461, 0.9052], ["O", 0.7633, 0.2083, 0.5215], ["Sc", 0.9733, 0.7251, 0.9592], ["Sc", 0.5157, 0.4619, 0.9106], ["O", 0.6449, 0.567, 0.9998], ["Sc", 0.1536, 0.8116, 0.7227], ["Y", 0.8104, 0.8137, 0.5581], ["O", 0.8434, 0.9449, 0.715], ["O", 0.3827, 0.5203, 0.5016], ["Y", 0.0457, 0.3207, 0.6403], ["O", 0.3509, 0.4291, 0.9944], ["Y", 0.7967, 0.2503, 0.84], ["Sc", 0.2044, 0.5858, 0.4614], ["O", 0.6401, 0.1546, 0.745], ["O", 0.3836, 0.4956, 0.7582], ["Sc", 0.5051, 0.5866, 0.3551], ["Sc", 0.2402, 0.2694, 0.9334], ["Sc", 0.3763, 0.3668, 0.6172], ["O", 0.8071, 0.5524, 0.1912], ["Y", 0.2519, 0.5813, 0.8867], ["O", 0.8647, 0.1174, 0.2479], ["Sc", 0.0109, 0.4376, 0.9738], ["Sc", 0.5031, 0.1662, 0.8838], ["O", 0.4255, 0.9155, 0.3071], ["Sc", 0.1519, 0.9465, 0.0825], ["O", 0.2429, 0.7592, 0.52], ["O", 0.7668, 0.7538, 0.357], ["Sc", 0.9689, 0.5843, 0.6867], ["O", 0.2174, 0.0045, 0.468], ["O", 0.4932, 0.443, 0.2265], ["O", 0.117, 0.1287, 0.9598], ["O", 0.6119, 0.5034, 0.7468], ["Sc", 0.8889, 0.9271, 0.2441], ["Sc", 0.0856, 0.6634, 0.2102], ["O", 0.9323, 0.7569, 0.1489], ["O", 0.892, 0.5714, 0.8849], ["O", 0.6521, 0.5255, 0.4323], ["O", 0.0899, 0.6621, 0.803], ["O", 0.5483, 0.7157, 0.2211], ["Sc", 0.3722, 0.891, 0.4811], ["O", 0.5664, 0.005, 0.9421], ["O", 0.8699, 0.3247, 0.0273], ["Sc", 0.3745, 0.0875, 0.1854], ["Sc", 0.8332, 0.5791, 0.3715], ["O", 0.7871, 0.784, 0.9487], ["O", 0.1117, 0.5034, 0.5907], ["O", 0.7125, 0.9137, 0.183], ["O", 0.3364, 0.2628, 0.2941], ["O", 0.8738, 0.3985, 0.7169], ["O", 0.5437, 0.1271, 0.251], ["O", 0.1806, 0.0886, 0.2106], ["O", 0.0303, 0.6508, 0.3837], ["O", 0.6805, 0.9665, 0.4942], ["Sc", 0.7172, 0.4157, 0.1074], ["O", 0.0885, 0.8672, 0.9124], ["Sc", 0.5965, 0.1161, 0.5701], ["Sc", 0.2714, 0.0975, 0.6396], ["O", 0.8161, 0.0759, 0.9395], ["Sc", 0.0956, 0.8477, 0.4425], ["O", 0.011, 0.7728, 0.6032], ["Sc", 0.7219, 0.9331, 0.8577], ["O", 0.3297, 0.7517, 0.7614], ["O", 0.5062, 0.7527, 0.4773], ["O", 0.7952, 0.6352, 0.6423], ["Sc", 0.0286, 0.1836, 0.1311], ["O", 0.3788, 0.1785, 0.0255], ["O", 0.3418, 0.9253, 0.0736], ["Sc", 0.0015, 0.0296, 0.8551], ["O", 0.1402, 0.3442, 0.0798], ["O", 0.4334, 0.017, 0.6072], ["O", 0.0071, 0.1814, 0.4898], ["O", 0.9813, 0.9925, 0.0997], ["Y", 0.7057, 0.1119, 0.1287], ["O", 0.2671, 0.5838, 0.267], ["O", 0.614, 0.3076, 0.9595], ["Sc", 0.7246, 0.6341, 0.8328], ["O", 0.9517, 0.1639, 0.7354], ["O", 0.1495, 0.9963, 0.7232], ["Sc", 0.8837, 0.0778, 0.5721], ["O", 0.5979, 0.7761, 0.7857], ["O", 0.8808, 0.4303, 0.4599], ["O", 0.2355, 0.2594, 0.556], ["Y", 0.4777, 0.6512, 0.6545], ["O", 0.525, 0.2902, 0.5247], ["O", 0.0483, 0.2874, 0.2898], ["Sc", 0.6096, 0.8647, 0.3414], ["O", 0.3783, 0.6922, 0.0107]]}, "run_times": ["r²SCAN and HSE06 on the channel's crystal in our DFT code (8 atoms): 279 s on 16 vCPUs (AMD EPYC).", "melt and quench of the insulator on the channel with PET-MAD, 10 runs (250 atoms): 659 to 1,429 s each on 16 vCPUs (AMD EPYC, Intel Xeon).", "r²SCAN relaxation of the stack in our DFT code, 10 runs (250 atoms): 231 to 443 s each on 16 vCPUs (AMD EPYC, Intel Xeon).", "melt, quench and vibrations of the glass with PET-MAD, on its energy's gradient, 6 runs (100 atoms): 3,482 to 4,461 s each on 4 vCPUs (AMD EPYC).", "r²SCAN relaxation of the glass in our DFT code, 6 runs (100 atoms): 92 to 617 s each on 16 vCPUs (AMD EPYC, Intel Xeon).", "levels of the glass in our DFT code, once with HSE06 and twice with dielectric-dependent PBE0, 6 runs (100 atoms): 216 to 330 s each on 16 vCPUs (AMD EPYC, Intel Xeon)."]}